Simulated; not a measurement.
{"formula": "SiP2", "space_group": "Pa-3", "property": "relaxed structure and ground state", "method": {"name": "r²SCAN", "program": "dft", "in_general": "The crystal is relaxed with density functional theory in a plane-wave PAW code, using r²SCAN, a meta-GGA functional, with spin. DFT starts from a learned potential's guess (PET-MAD or PET-OMat) where that lies near the starting structure, and from the starting structure too where the guess goes far. A few collinear magnetic orders are tried wherever a moment survives, and the relaxation keeps the starting symmetry unless such an order lowers it. All this is at 0 K, for perfectly ordered crystals, without zero-point energy, spin–orbit coupling, a Hubbard U or long-range dispersion forces."}, "structure": {"cell": {"a": 5.725}, "sites": [["Si", "4a", 0, 0, 0], ["P", "8c", 0.3914, 0.3914, 0.3914]], "relaxed_in": "r²SCAN", "starting_structure": "a measured one from the Crystallography Open Database", "before_relaxation": {"space_group": "Pa-3", "cell": {"a": 5.691}, "sites": [["Si", "4a", 0, 0, 0], ["P", "8c", 0.3906, 0.3906, 0.3906]]}}, "values": {"volume_Å3_per_atom": 15.64, "density_g_per_cm3": 3.19, "formation_energy_eV_per_atom": -0.144, "cohesive_energy_eV_per_atom": 3.96, "band_gap_eV": 0.0, "magnetic_order": "none"}, "measured": ["Measured at an unlisted temperature: a = 5.691 Å (Zeitschrift für Kristallographie 167, 1, 1984; COD 8104412). The relaxed volume is 1.8% larger. In the measured cell, the relaxed fractional coordinates put every atom within 0.01 Å of its measured place."], "notes_on_the_results": {"notes": ["Relaxed SiP₂: space group Pa-3, 12 atoms in the primitive cell, 15.64 Å³ per atom, 3.19 g/cm³", "Neighbours: Si has 6 P at 2.41 Å [SiP₆ octahedron, angles 86 to 94°]. P has 1 P at 2.15 Å and 3 Si at 2.41 Å.", "Formation energy: −0.144 eV per atom, from Si (space group Fd-3m) and black P (space group Cmce; measured enthalpies usually start from red P or else from white P, which lies higher).", "Magnetism: no moments survive from a start with parallel spins.", "Band gap (r²SCAN): none, as the valence and conduction bands overlap, by at least 0.62 eV. The density of states at the Fermi level, averaged over about 0.1 eV, is 0.12 per eV per atom."]}, "run_times": {"this_calculation": ["r²SCAN single point, 4 runs (12 atoms): from 4 s (54 k-points, spin-polarised) to 6 s (250 k-points, spin-polarised, light settings) on 4 vCPUs (AMD EPYC), summing to 20 s.", "r²SCAN relaxation (12 atoms, 250 k-points, 5 steps): 5 s on 16 vCPUs (AMD EPYC).", "r²SCAN single point with band energies, 2 runs (12 atoms, 250 k-points): 5 s (bands at 9 k-points) and 9 s (bands at 69 k-points) on 4 vCPUs (AMD EPYC).", "r²SCAN single point with band energies (12 atoms, 250 k-points, bands at 249 k-points): 9 s on 16 vCPUs (AMD EPYC).", "Together these used 6.0 vCPU-minutes."]}}